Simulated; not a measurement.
{"formula": "Sr3TiMo2O9", "space_group": "C2", "property": "dielectric response", "method": {"name": "r²SCAN+U (U = 1.4 eV on Ti and 2.7 eV on Mo) finite displacements for the vibrations and the Born charges, by forces and Berry phases, and PBEsol+U (U = 4.38 eV on Mo) perturbation theory for the electronic permittivity, at 0 K, in its magnetic order", "program": "dft", "known_error": "In our tests on magnetic insulators, nearly all with a U, PBEsol's electronic permittivity on its own structures was typically 17% above the measured one (17 crystals, whose mean errors ran from 5 to 40%), and in CrN, where it stood in as it does here, both permittivities were about 35% above those of one measured film, but no tested crystal had a moment on a 4d or 5d metal."}, "notes": ["The indices and the reflectance, at normal incidence, hold well below the gap and above the vibrations, and the polarisability is by Clausius and Mossotti's relation. A single permittivity is a mean over directions, and the single index and the reflectance follow from the mean electronic permittivity. The principal indices are listed lowest first, and the birefringence is their spread.", "Tensors have x along a and y in the plane of a and b, and a Born tensor is that of the atom at its site's listed position, with a row for each direction of the field. An element's sites are numbered in the structure's order.", "The listed frequencies are harmonic, at Γ and transverse, with each degenerate set given once. Stability away from Γ wasn't calculated.", "The static permittivity is for a cell that keeps its shape, so it leaves out any part from a piezoelectric strain.", "The remaining notes are on the crystal's structure and ground state.", "The gap in r²SCAN+U may be too narrow, but a U on Mo or W can also open a gap in a crystal that is really a metal.", "r²SCAN+U can choose the wrong magnetic order, or give one to a crystal that really has none.", "With a U, an order of the d orbitals can distort a crystal far more than it really does."], "caution": "Some of these results are doubtful; see the notes after them.", "structure": {"cell": {"a": 9.69, "b": 5.657, "c": 6.905, "beta": 90.84}, "sites": [["Sr", "2a", 0, 0, 0], ["Sr", "4c", 0.1676, 0.4997, 0.6628], ["Ti", "2b", 0, 0.0013, 0.5], ["Mo", "4c", 0.1659, 0.4995, 0.1687], ["O", "2a", 0, 0.5075, 0], ["O", "4c", 0.0793, 0.2364, 0.336], ["O", "4c", 0.0807, 0.746, 0.3377], ["O", "4c", 0.1675, 0.9919, 0.6615], ["O", "4c", 0.2479, 0.2588, 0.9975]], "relaxed_in": "r²SCAN+U (U = 1.4 eV on Ti and 2.7 eV on Mo)", "starting_structure": "a guess, made by putting other elements into another crystal's structure, and relaxing or resizing it with learned potentials"}, "values": {"static_permittivity": 41.2, "electronic_permittivity": 7.97, "ionic_permittivity": 33.3, "refractive_index": 2.82, "principal_refractive_indices": [2.649, 2.695, 3.101], "birefringence": 0.452, "reflectance_below_the_gap": 0.227, "electronic_polarisability_Å3_per_formula_unit": 31.6, "static_permittivity_tensor": [[48.4, 0, 6.3], [0, 34.9, 0], [6.3, 0, 40.4]], "electronic_permittivity_tensor": [[8.56, 0, 1.17], [0, 7.02, 0], [1.17, 0, 8.32]], "born_charges_e": [{"site": "Sr1", "mean": 2.56, "tensor": [[2.67, 0, -0.25], [0, 2.58, 0], [0.04, 0, 2.43]]}, {"site": "Sr2", "mean": 2.6, "tensor": [[2.56, 0.05, 0.14], [0.02, 2.58, 0.05], [-0.02, -0.04, 2.67]]}, {"site": "Ti", "mean": 7.45, "tensor": [[7.49, 0, 1.01], [0, 7.05, 0], [0.28, 0, 7.83]]}, {"site": "Mo", "mean": 5.53, "tensor": [[5.94, -0.52, -0.07], [-0.53, 5.26, 1.06], [0.5, 1.06, 5.4]]}, {"site": "O1", "mean": -2.34, "tensor": [[-3.09, 0, -0.97], [0, -1.57, 0], [-1.24, 0, -2.37]]}, {"site": "O2", "mean": -2.79, "tensor": [[-2.19, -0.82, 0.62], [-0.9, -3.28, 1.3], [0.79, 1.37, -2.91]]}, {"site": "O3", "mean": -3.08, "tensor": [[-2.32, 0.59, 0.19], [1.08, -3.55, -1.41], [0.91, -1.87, -3.37]]}, {"site": "O4", "mean": -3.31, "tensor": [[-4.89, -0.12, -2.23], [0.09, -1.73, 0.22], [-2.23, 0.07, -3.31]]}, {"site": "O5", "mean": -2.79, "tensor": [[-2.63, 1.72, 1.46], [1.08, -3.32, -1.62], [0.49, -1.01, -2.42]]}], "infrared_active_frequencies_cm-1": [77, 81, 87, 92, 95, 99, 101, 106, 107, 108, 109, 113, 113, 121, 122, 250, 264, 266, 283, 283, 290, 295, 302, 318, 321, 328, 330, 369, 380, 393, 397, 431, 433, 555, 556, 581, 586, 593, 674, 675, 760, 808], "permittivity_that_each_adds": [2.24, 0.11, 1.13, 0.1, 1.72, 1.36, 1.45, 0.17, 0.64, 1.15, 0.04, 0.37, 2.95, 2.94, 2.59, 0.07, 0.19, 0.45, 0.25, 3.67, 0.66, 0.13, 0.39, 2.46, 2.22, 0.15, 0.24, 0.16, 0.07, 0.0, 0.09, 0.0, 0.15, 0.75, 0.68, 0.98, 0.22, 0.2, 0.07, 0.05, 0.04, 0.0], "other_optical_frequencies_cm-1": [], "highest_polar_longitudinal_frequency_cm-1": 808}, "ground_state": {"method": "r²SCAN+U", "program": "dft", "energy_above_hull_meV_per_atom": 9, "magnetic_order": "antiferromagnetic"}, "notes_on_the_results": {"notes": ["Perturbation theory here doesn't take r²SCAN with spin, so the electronic permittivity is PBEsol+U's, on the same structure. HSE06 gave no electronic permittivity. The response to a field didn't converge with the k-points of our usual mesh, and no finer one was run. So PBEsol stood in for HSE06, with a U of 4.38 eV on Mo. In our tests PBEsol+U's value was 8 to 34% above HSE06's in seven magnets, and 81% in one with a narrow gap, so it doesn't compare well with another crystal's in HSE06.", "Of the 33.3 that the ions add to the mean permittivity, 3.67 comes from the vibration at 283 cm⁻¹ (kinetic energy 53% O, 35% Mo and 10% Ti), 2.95 from that at 113 cm⁻¹ (64% Sr and 25% O) and 2.94 from that at 121 cm⁻¹ (63% Sr, 21% O and 11% Mo). The lowest vibration that adds 0.1 or more is at 77 cm⁻¹ (95% O), and adds 2.24. The polar vibrations' mean frequency, weighted by what each adds and taken over inverse squares, is 130 cm⁻¹.", "The lowest optical vibration's kinetic energy is 95% O, and the highest one's 98% O.", "With so narrow a gap the electronic permittivity can be far off.", "For comparison, the crystal was relaxed again and calculated wholly in PBEsol, with a U of 4.38 eV on Mo. Its volume there is 1.4% smaller. Its gap on the k-mesh is then 0.98 eV. That gives a mean electronic permittivity of 8.12 and a static one of 44.8, with the lowest vibration at 63 cm⁻¹. That relaxation, and any run in PBEsol with phonons or Berry phases, count in this record's times, but not in its values.", "A separate calculation in HSE06, on the structure that is given, and free to go on to a finer k-mesh, gave a mean electronic permittivity of 8.11.", "The remaining notes are on the crystal's structure and ground state.", "The crystal's relaxation began in space group P-3m1 with 15 atoms in the primitive cell, and didn't keep that symmetry."]}, "run_times": {"this_property": ["r²SCAN+U finite-difference Γ-point phonons with their ground state (30 atoms, 72 k-points, spin-polarised): 50 min on 16 vCPUs (AMD EPYC).", "r²SCAN+U single point with Berry-phase polarisation, 46 runs (30 atoms, 7×7×7 k-mesh, spin-polarised): 2.8 to 7.9 min each on 16 vCPUs, summing to 3.3 h.", "HSE06 single point (30 atoms, 24 k-points, spin-polarised): 38 min on 16 vCPUs (Intel Xeon).", "HSE06 DFPT permittivity and Born charges with their ground state (30 atoms, 24 k-points, spin-polarised): 1.9 h on 32 vCPUs (AMD EPYC).", "PBEsol+U single point, 2 runs (30 atoms, 36 k-points, spin-polarised): 88 s to 1.9 min each on 4 vCPUs (Intel Xeon).", "PBEsol+U single point (30 atoms, 108 k-points, spin-polarised): 57 s on 16 vCPUs (Intel Xeon).", "PBEsol+U search for the lowest filling of the orbitals (30 atoms, 12 k-points, spin-polarised, light settings): 6.6 min on 4 vCPUs (Intel Xeon).", "PBEsol+U single point with band energies, 6 runs (30 atoms, spin-polarised): from 46 s (120 k-points, bands at 30 k-points) to 99 s (108 k-points, bands at 76 k-points) on 16 vCPUs (AMD EPYC), summing to 6.8 min.", "PBEsol+U DFPT permittivity and Born charges with their ground state (30 atoms, 72 k-points, further k-points of its own for the field's response, spin-polarised): 2.5 min on 16 vCPUs (AMD EPYC).", "PBEsol+U relaxation, 3 runs (30 atoms, spin-polarised): from 21 s (45 k-points, 2 steps) to 94 s (36 k-points, 13 steps) on 16 vCPUs, summing to 2.8 min.", "PBEsol+U DFPT Γ-point phonons, permittivity and Born charges with their ground state (30 atoms, 72 k-points, further k-points of its own for the field's response, spin-polarised): 13 min on 16 vCPUs (AMD EPYC).", "PBEsol+U DFPT Γ-point phonons with their ground state (30 atoms, 270 k-points, spin-polarised): 31 min on 16 vCPUs (AMD EPYC).", "Together these used 153 vCPU-hours."]}}